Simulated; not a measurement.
{"formula": "Sc4RuIr", "space_group": "P4/mmm", "property": "Bader charges", "method": {"name": "r²SCAN, with Bader's analysis of the density", "program": "our DFT code", "known_error": "In our tests on over 100 crystals, our DFT code's and VASP's mean charges of an element differed by 0.01 e in the median, and by about 0.3 e at most, in perchlorates, where our DFT code's match a calculation with all the electrons."}, "notes": ["A Bader charge is not an oxidation state: in a salt it's usually smaller, and in an alloy it also counts how the atoms share the space.", "Our own script averages the atoms' charges, and gives any maximum of the density on a bond between two like atoms of a non-metal or metalloid to those atoms.", "Electrons between the atoms, as in an electride, count as an atom's unless the density has a maximum there.", "The values leave out spin–orbit coupling."], "caution": "The crystal's structure or ground state is in some doubt; see the notes after the results.", "values": {"mean_charges_e": {"Sc": 1.27, "Ru": -2.49, "Ir": -2.58}, "mean_basin_volumes_Å3": {"Sc": 14.5, "Ru": 31.1, "Ir": 32.4}}, "structure": {"cell": {"a": 3.191, "c": 11.944}, "sites": [["Sc", "2g", 0, 0, 0.366], ["Sc", "2h", 0.5, 0.5, 0.1283], ["Ru", "1a", 0, 0, 0], ["Ir", "1d", 0.5, 0.5, 0.5]], "relaxed_in": "r²SCAN", "starting_structure": "a calculated one from the Alexandria database"}, "ground_state": {"method": "r²SCAN", "program": "our DFT code", "energy_above_hull_meV_per_atom": 80, "magnetic_order": "ferromagnetic", "kind_of_order_is_decided_in_this_method": false}, "notes_on_the_results": {"notes": ["The remaining notes are on the crystal's structure and ground state.", "DFT often gives a metal weak moments that the real one lacks, so this one's may not be real."]}, "run_times": {"this_property": ["Our DFT code, r²SCAN single point with Bader charges (6 atoms, 726 k-points, spin-polarised): 54 s on 4 vCPUs (AMD EPYC)."]}}